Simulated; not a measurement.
{"title": "On amorphous HfO₂ with 6.7 F per nm², Al(CH₃)₃ hands one CH₃ to one Hf atom, and leaves with one of the surface's halogen atoms", "sort": "barrier of a ligand exchange", "process": "A model of a step in thermal atomic layer etching. Materials and reagents are varied systematically, so this pair needn't be a known or workable etch.", "equation": "F* + Al(CH₃)₃ → CH₃* + AlF(CH₃)₂", "notation": "A star marks what is bound to the surface. Each gas is the one written molecule, though some would condense or form dimers, as those of Al and Ga do strongly.", "surface": "amorphous HfO₂ with 6.7 F per nm². The reacting atom is one of the top Hf atoms, chosen for its bonds to F. It starts with 5 F and 1 O as neighbours, of which 1 F is terminal. Only paths that hand the ligand to that atom were searched. A deeper search found a form 0.21 eV lower in r²SCAN+rVV10, from which no path was sought.", "series": [{"series": "On fluorides and fluorinated surfaces, Al(CH₃)₃ hands one CH₃ to a metal atom, and leaves with one of the surface's halogen atoms", "what_changes": "the surface", "here": "amorphous HfO₂ with 6.7 F per nm²"}, {"series": "On surfaces of HfO₂ that end in a halide, Al(CH₃)₃ hands one CH₃ to a metal atom, and leaves with one of the surface's halogen atoms", "what_changes": "the face or the site", "here": "amorphous HfO₂ with 6.7 F per nm²"}, {"series": "On amorphous HfO₂ with 6.7 F per nm², a reagent hands one CH₃ to one Hf atom, and leaves with one of the surface's halogen atoms", "what_changes": "the reagent", "here": "Al(CH₃)₃"}, {"series": "On amorphous HfO₂ with 6.7 F per nm², M(CH₃)₃ hands one CH₃ to one Hf atom, and leaves with one of the surface's halogen atoms", "what_changes": "the central atom M", "here": "Al"}, {"series": "On amorphous HfO₂ with 6.7 F per nm², Al(CH₃)₂L hands one L to one Hf atom, and leaves with one of the surface's halogen atoms", "what_changes": "the ligand L", "here": "CH₃"}, {"series": "On amorphous HfO₂ with 6.7 F per nm², AlL₃ hands one L to one Hf atom, and leaves with one of the surface's halogen atoms", "what_changes": "the ligand L", "here": "CH₃"}], "method": {"slab": "The slab was cut from a glass that the learned potential PET-MAD-S 1.6 quenched from the melt, and that r²SCAN+rVV10 relaxed to zero stress. Its lower part is held, and carries three split water molecules. That potential placed the water, and annealed the slab, and r²SCAN+rVV10 then chose among several forms. The top's F atoms took the places of the hydroxyls from four split water molecules. For this record DFT relaxed all but the 49 held atoms of the slab's 97 (Hf₂₈H₆O₅₅F₈), in a periodic cell of 11.05 by 10.82 Å at 92° (1.19 nm²) that is 30 Å high.", "dft": "Plane-wave PAW DFT, with a cutoff of 570 eV (around which the plane waves fade out), the Γ point alone, Gaussian smearing of 0.02 eV and a dipole correction. Each gas is one molecule in a box, at the same cutoff. Structures were converged on r²SCAN+rVV10's own forces, to 0.03 eV/Å unless a doubt says otherwise, by our optimiser, in which a learned potential only chooses the next point. Each energy is then a single point with a search for lower electronic states, magnetic ones included. The values in HSE06-D3(BJ), rev-vdW-DF2, RPBE and ωB97M-V are such single points on r²SCAN+rVV10's structures, and not those methods' own minima or saddles. RPBE has no dispersion term, so can put a state that dispersion binds, as it does a large adsorbed molecule, far too high.", "search": "Paths were searched with the potential PET-MAD (PET-MAD-S 1.6, learned from r²SCAN without spin), with D3(BJ) added. From 33 choices of reacting atoms it relaxed 285 poses with the bonds half made, tried to climb from 55 of them to saddles, and drove the bonds from 20 other starts, and found 23 paths, repeats included. The choices were of these sorts: Al goes to a terminal F of the same Hf atom; Al goes to a bridging F of the same Hf atom; Al goes to a bridging F that isn't bonded to that Hf atom. 4 of the lowest paths were then tried in DFT. The record gives one that runs downhill from the gas if there is one, and otherwise the lowest, preferring those without side reactions. Each saddle has a negative curvature in DFT, and was followed down on both sides. A lower path, or another reaction altogether, may exist. Any barrier between the gas and the path's start wasn't searched for in DFT. Where a path's products lie above its saddle, it was ranked mostly by their energy in the potential. The potential also searched for deeper bound states, from about 30 starts in which the ligand had already passed. DFT relaxed the adsorbed complex from a given start, which came from a separate calculation of this gas's adsorption anywhere on this face.", "zero_point_terms": "They are harmonic, from the vibrations of 20 atoms at and around the reacting bonds, with all the others held.", "warnings": "The optimiser's points go through the program's interface for dynamics, which can warn of a trajectory's energy whenever the search jumps to an unrelated structure. A real change of electronic state at a given structure shows against its single point, and is then listed as a doubt."}, "known_errors": ["This sort missed our check against the temperatures at which chlorosilanes begin to exchange Cl for F on fluoride powders, which tests only an order. Over 14 cases, the path's highest point over the free reagent in r²SCAN+rVV10 put 16 of 22 like pairs (73%) in the measured order, where the mark was 75% and chance gives 50%. No other reagent or sort of surface was tested. Si(CH₃)₄, which doesn't react, lay above SiCl₄ on 5 of the 5 fluorides that have both values, where the mark was 5 of 6. No single step's measured barrier was found.", "A search with twice the effort and another seed led DFT to a highest saddle or a product over 0.1 eV lower in 8 of 28 repeated cases (by up to 1.19 eV), and to another sort of outcome in 3. On bare oxides alone, it found a lower one in 4 of 7. A finer k-mesh changed 14 cases' energies by 0.003 eV on average (0.4% of their mean size), and by at most 0.01.", "Molecules and crystals passed our check of the changes between like cases, against measured or tabulated enthalpies, which include the vibrations that these energies lack. r²SCAN+rVV10's mean errors, with their shares of the enthalpies' mean size, were 0.17 eV (5%) for 19 sublimations of halides, 0.10 eV (9%) for 13 gaseous dimers and adducts, 0.31 eV (33%) for 9 gas reactions that each exchange two to four F for Cl (half of it from InF₃ alone) and 0.33 eV (35%) for 4 reactions that form gaseous acetylacetonates. In the first two groups its values mostly lie above the enthalpies. On r²SCAN+rVV10's structures the four shares were 4, 8, 50 and 52% in HSE06-D3(BJ); 11, 10, 39 and 46% in rev-vdW-DF2; 43, 42, 41 and 53% in RPBE; 4, 5, 35 and 24% in ωB97M-V.", "Energies are electronic ones, extrapolated to no smearing, with no zero-point, thermal or entropy terms and no spin–orbit coupling. They hold for this slab and coverage, and the slab's size wasn't varied for this case."], "doubts": ["This is one patch of 1.2 nm² of one glass, whose sites differ from each other and from other patches'.", "Some of these results are doubtful; see the notes after them."], "reacting_bonds": {"site_and_mechanism": "Al goes to a terminal F of the same Hf atom", "bonds_to_form": ["C107–Hf55", "Al98–F97"], "bonds_to_break": ["Al98–C107"], "bonds_free_to_break_or_stay": ["F97–Hf55"]}, "outcome": "One saddle was found on the path. This path's largest rise is from the adsorbed complex to the products apart. Off this path, a larger rise is the leaving molecule's desorption (with any later settling of the surface), after the exchange, from the most strongly bound state that a separate search found.", "values": [{"quantity": "barrier", "definition": "The energy of the saddle less that of the adsorbed complex. The path itself starts 0.94 eV above the latter, and no barrier between those two was calculated.", "eV": {"r²SCAN+rVV10": 0.99, "HSE06-D3(BJ)": 1.26, "rev-vdW-DF2": 1.08, "RPBE": 1.0, "ωB97M-V": 1.05}, "agreement": "The slab's 4 methods with dispersion span 0.27 eV, or 27% of r²SCAN+rVV10's value.", "zero_point_term_to_add_eV": {"r²SCAN+rVV10": -0.03}}, {"quantity": "saddle's energy from the gas", "definition": "The energy of the saddle less that of the reactants apart. It's negative where the saddle lies below the gas's level.", "eV": {"r²SCAN+rVV10": -0.74, "HSE06-D3(BJ)": -0.59, "rev-vdW-DF2": -0.3, "RPBE": 0.91, "ωB97M-V": -0.71}, "agreement": "The slab's 4 methods with dispersion agree on the sign, and span 0.44 eV, or 59% of r²SCAN+rVV10's value. RPBE, without dispersion, has the opposite sign to r²SCAN+rVV10.", "zero_point_term_to_add_eV": {"r²SCAN+rVV10": 0.06}}, {"quantity": "reverse barrier", "definition": "The energy of the saddle less that of the path's end.", "eV": {"r²SCAN+rVV10": 0.76, "HSE06-D3(BJ)": 0.94, "rev-vdW-DF2": 0.9, "RPBE": 1.39, "ωB97M-V": 0.82}, "agreement": "The slab's 4 methods with dispersion span 0.18 eV, or 24% of r²SCAN+rVV10's value.", "zero_point_term_to_add_eV": {"r²SCAN+rVV10": 0.0}}, {"quantity": "largest rise", "definition": "Each method's own largest rise from one state to a later one, between the reactants and the products, among the path's states that it calculated. In r²SCAN+rVV10 it's from the adsorbed complex to the products apart.", "eV": {"r²SCAN+rVV10": 1.91, "HSE06-D3(BJ)": 2.0, "rev-vdW-DF2": 1.55, "RPBE": 1.0, "ωB97M-V": 1.91}, "agreement": "The slab's 4 methods with dispersion span 0.45 eV, or 24% of r²SCAN+rVV10's value.", "zero_point_term_to_add_eV": {"r²SCAN+rVV10": -0.09}}, {"quantity": "adsorption energy", "definition": "The energy of the adsorbed complex less that of the reactants apart. It's negative where the gas binds. That state is a chemically bound adduct, with Al98–O76 formed.", "eV": {"r²SCAN+rVV10": -1.74, "HSE06-D3(BJ)": -1.84, "rev-vdW-DF2": -1.38, "RPBE": -0.09, "ωB97M-V": -1.76}, "agreement": "The slab's 4 methods with dispersion agree on the sign, and span 0.46 eV, or 26% of r²SCAN+rVV10's value. RPBE, without dispersion, has the same sign as r²SCAN+rVV10.", "zero_point_term_to_add_eV": {"r²SCAN+rVV10": 0.09}}, {"quantity": "reaction energy", "definition": "The energy of the products apart less that of the reactants apart. It's negative where the step releases energy. The surface after was relaxed from this path's end, and may not be in its lowest form.", "eV": {"r²SCAN+rVV10": 0.17, "HSE06-D3(BJ)": 0.16, "rev-vdW-DF2": 0.17, "RPBE": 0.27, "ωB97M-V": 0.15}, "agreement": "The slab's 4 methods with dispersion agree on the sign, and span 0.02 eV, or 12% of r²SCAN+rVV10's value. RPBE, without dispersion, has the same sign as r²SCAN+rVV10.", "zero_point_term_to_add_eV": {"r²SCAN+rVV10": 0.01}}, {"quantity": "reaction energy before anything leaves", "definition": "The energy of the path's end less that of the reactants apart.", "eV": {"r²SCAN+rVV10": -1.5, "HSE06-D3(BJ)": -1.52, "rev-vdW-DF2": -1.21, "RPBE": -0.48, "ωB97M-V": -1.53}, "agreement": "The slab's 4 methods with dispersion agree on the sign, and span 0.32 eV, or 21% of r²SCAN+rVV10's value. RPBE, without dispersion, has the same sign as r²SCAN+rVV10.", "zero_point_term_to_add_eV": {"r²SCAN+rVV10": 0.06}}, {"quantity": "desorption energy of what leaves", "definition": "The energy of the products apart less that of the path's end. It includes the surface's relaxation afterwards, and no barrier to it was searched for.", "eV": {"r²SCAN+rVV10": 1.67, "HSE06-D3(BJ)": 1.68, "rev-vdW-DF2": 1.37, "RPBE": 0.75, "ωB97M-V": 1.68}, "agreement": "The slab's 4 methods with dispersion agree on the sign, and span 0.31 eV, or 19% of r²SCAN+rVV10's value. RPBE, without dispersion, has the same sign as r²SCAN+rVV10.", "zero_point_term_to_add_eV": {"r²SCAN+rVV10": -0.05}}, {"quantity": "reaction energy once the surface has settled", "definition": "The same equation's energy, with the surface after in the lowest form that a separate search found for the ligand on that atom. It was relaxed by DFT, at a cutoff of 570 eV throughout, and no path to it was calculated. This record's doubts don't cover that form. It counts from the lower form of the starting surface, and not from the path's own. Any moves count from a rebuilt surface, 0.21 eV below the prepared one in r²SCAN+rVV10, in which the Hf atom has 5 F and 1 O as neighbours. An O and an F beside that atom have traded sites.", "eV": {"r²SCAN+rVV10": 0.22, "rev-vdW-DF2": 0.22, "RPBE": 0.3, "HSE06-D3(BJ)": 0.2, "ωB97M-V": 0.18}, "agreement": "The slab's 4 methods with dispersion agree on the sign, and span 0.04 eV, or 18% of r²SCAN+rVV10's value. RPBE, without dispersion, has the same sign as r²SCAN+rVV10."}, {"quantity": "energy of the deepest bound state that a separate search found", "definition": "From the reactants apart. The potential proposed it, and DFT relaxed it. The way into it wasn't calculated. In it the exchange is done, and the molecule that is to leave is still adsorbed. It has the bonds Hf55–C107 2.19, Hf74–F97 2.13, F77–Al98 1.82, F97–Al98 1.78, Al98–C99 1.93 and Al98–C103 1.95 Å.", "eV": {"r²SCAN+rVV10": -2.22, "HSE06-D3(BJ)": -2.25, "rev-vdW-DF2": -1.85, "RPBE": -0.97, "ωB97M-V": -2.18}, "agreement": "The slab's 4 methods with dispersion agree on the sign, and span 0.40 eV, or 18% of r²SCAN+rVV10's value. RPBE, without dispersion, has the same sign as r²SCAN+rVV10."}, {"quantity": "rise from that state", "definition": "The energy of the leaving gas and the surface after the step, less that state's. It is the leaving molecule's desorption (with any later settling of the surface), after the exchange, from the most strongly bound state that a separate search found. It matters only if the molecule reaches that state. The other values count from the path's own states.", "eV": {"r²SCAN+rVV10": 2.39, "HSE06-D3(BJ)": 2.4, "rev-vdW-DF2": 2.02, "RPBE": 1.25, "ωB97M-V": 2.33}, "agreement": "The slab's 4 methods with dispersion span 0.38 eV, or 16% of r²SCAN+rVV10's value."}], "rate_constants": {"about": "log₁₀ of rates in s⁻¹ over one saddle at one site, by harmonic transition-state theory. Each takes its method's energies, and r²SCAN+rVV10's quantum vibrations of the atoms that the zero-point terms cover, with those under 50 cm⁻¹ raised to that. The spread is that of the methods with dispersion. It isn't the whole error, since tunnelling, other paths, anharmonic motion and the other atoms' entropy are left out. None is given where a barrier is too low for the theory, or from a molecule that the method binds by under 3kT. They haven't been checked against measurements, and aren't rates of growth or etching.", "tables": [{"of": "From the gas over the saddle. It's for a free site and an ideal gas at 1 Torr, and holds while adsorbed molecules mostly desorb again. None is given where they would mostly fill the site. The products lie above this saddle, so the whole step can be far slower.", "rates": [{"celsius": 250, "log10_per_second": {"r²SCAN+rVV10": null, "HSE06-D3(BJ)": null, "rev-vdW-DF2": 0.5, "RPBE": -11.1, "ωB97M-V": null}}, {"celsius": 350, "log10_per_second": {"r²SCAN+rVV10": 3.8, "HSE06-D3(BJ)": 2.5, "rev-vdW-DF2": 0.2, "RPBE": -9.6, "ωB97M-V": 3.5}, "spread_in_decades": 3.6}]}, {"of": "From the adsorbed complex over the saddle. The molecule can desorb instead, so this doesn't rank gases by how readily they react. The products lie above this saddle, so the whole step can be far slower.", "rates": [{"celsius": 150, "log10_per_second": {"r²SCAN+rVV10": 0.9, "HSE06-D3(BJ)": -2.2, "rev-vdW-DF2": 0.0, "RPBE": null, "ωB97M-V": 0.3}, "spread_in_decades": 3.1}, {"celsius": 250, "log10_per_second": {"r²SCAN+rVV10": 3.2, "HSE06-D3(BJ)": 0.7, "rev-vdW-DF2": 2.4, "RPBE": null, "ωB97M-V": 2.6}, "spread_in_decades": 2.5}, {"celsius": 350, "log10_per_second": {"r²SCAN+rVV10": 4.7, "HSE06-D3(BJ)": 2.6, "rev-vdW-DF2": 4.0, "RPBE": null, "ωB97M-V": 4.2}, "spread_in_decades": 2.1}]}, {"of": "Backwards from the path's end over the saddle. The molecule can desorb instead, so this doesn't rank gases by how readily they react.", "rates": [{"celsius": 150, "log10_per_second": {"r²SCAN+rVV10": 2.5, "HSE06-D3(BJ)": 0.4, "rev-vdW-DF2": 0.8, "RPBE": -5.0, "ωB97M-V": 1.8}, "spread_in_decades": 2.1}, {"celsius": 250, "log10_per_second": {"r²SCAN+rVV10": 4.2, "HSE06-D3(BJ)": 2.5, "rev-vdW-DF2": 2.8, "RPBE": -1.8, "ωB97M-V": 3.7}, "spread_in_decades": 1.7}, {"celsius": 350, "log10_per_second": {"r²SCAN+rVV10": 5.4, "HSE06-D3(BJ)": 3.9, "rev-vdW-DF2": 4.2, "RPBE": 0.3, "ωB97M-V": 4.9}, "spread_in_decades": 1.5}]}]}, "notes": ["The potential also found a route to the products apart with no saddle, whose top it puts at +0.1 eV, so the gas may be able to leave without crossing this one.", "The bond Al98–F97 is already made at the path's start, so the reagent is chemically bound there, and any barrier to that bond's forming is unknown."], "states": {"about": "All of these are r²SCAN+rVV10's, unless a key names another method. An atom's number is its place in the cell, and a bonded neighbour is any atom within about 1.3 times the sum of the covalent radii, which at a saddle can be a mere contact. Energies count from the surface before the step, with any arriving gas far away. An imaginary wavenumber is from DFT's curvature along a direction that the optimiser's model gave, so its size is a lower limit. Stiff vibrations are the harmonic ones above 1300 cm⁻¹, of the atoms around the reacting bonds alone. A slab's gap and edges are those of the whole thin slab at its k-points, surface states and underside included, so they aren't the material's own. Where a molecule has no bound empty level, its LUMO is a state of its box. The dipole is the whole cell's, and is positive where its positive end is on top.", "in_order": [{"state": "the surface before the step", "is": "a minimum", "lengths_Å": {"F97–Hf55": 1.89}, "bonded_neighbours_Å": {"Hf55": "F97 1.89, F72 2.06, F96 2.09, F70 2.15, F94 2.16, O81 1.96", "F97": "Hf55 1.89"}, "bader_charges_e": {"Hf55": 2.81, "F97": -0.69}, "gap_eV": {"r²SCAN+rVV10": 4.34, "HSE06-D3(BJ)": 5.45}, "band_edges_from_the_vacuum_eV": {"r²SCAN+rVV10": {"highest_filled": -7.09, "lowest_empty": -2.74}, "HSE06-D3(BJ)": {"highest_filled": -7.78, "lowest_empty": -2.34}}, "dipole_e_Å": -0.4}, {"state": "the arriving gas", "is": "a molecule of AlC₃H₉", "lengths_Å": {"Al98–C107": 1.95}, "bonded_neighbours_Å": {"Al98": "C99 1.95, C103 1.95, C107 1.95", "C107": "H110 1.09, H108 1.09, H109 1.10, Al98 1.95"}, "bader_charges_e": {"Al98": 2.35, "C107": -0.75}, "homo_lumo_gap_eV": {"r²SCAN+rVV10": 5.76, "HSE06-D3(BJ)": 6.42}}, {"state": "the adsorbed complex", "is": "a minimum off the path, the lowest that was found with the gas whole, which may lie at another site", "energy_eV": -1.74, "lengths_Å": {"Al98–C107": 1.94, "Al98–O76": 1.89, "Al98–Hf73": 2.95}, "bonded_neighbours_Å": {"Hf73": "O59 2.00, O63 2.01, O66 2.11, O76 2.27, O67 2.61, F77 2.11, C103 2.61", "O76": "Al98 1.89, Hf69 2.17, Hf60 2.19, Hf73 2.27", "Al98": "O76 1.89, C107 1.94, C99 1.99, C103 2.05", "C107": "H110 1.09, H108 1.09, H109 1.10, Al98 1.94"}, "bader_charges_e": {"Hf73": 2.69, "O76": -1.51, "Al98": 2.42, "C107": -0.76, "sum over the atoms from the gas": 0.13}, "gap_eV": {"r²SCAN+rVV10": 4.04, "HSE06-D3(BJ)": 5.04}, "dipole_e_Å": -0.43, "other_bonds_since_the_reactants": "Hf73–C103 and O76–Al98 formed"}, {"state": "the path's start", "is": "a minimum", "energy_eV": -0.8, "lengths_Å": {"C107–Hf55": 2.52, "Al98–F97": 1.86, "Al98–C107": 2.16, "F97–Hf55": 2.1}, "other_bonds_since_the_reactants": "Hf74–C99 and F95–Al98 formed"}, {"state": "the saddle", "is": "a saddle", "energy_eV": -0.74, "lengths_Å": {"C107–Hf55": 2.33, "Al98–F97": 1.79, "Al98–C107": 2.56, "F97–Hf55": 2.15}, "angles_deg": {"Al98–C107–Hf55": 80, "F97–Hf55–C107": 71, "C107–Al98–F97": 71, "Hf55–F97–Al98": 106}, "imaginary_wavenumber_per_cm": 105, "bonded_neighbours_Å": {"Hf55": "O81 2.02, F72 2.02, F96 2.11, F94 2.11, F97 2.15, F70 2.18, C107 2.33", "F97": "Al98 1.79, Hf55 2.15", "Al98": "F97 1.79, F95 1.90, C103 1.94, C99 2.02", "C107": "H110 1.09, H109 1.10, H108 1.11, Hf55 2.33"}, "bader_charges_e": {"Hf55": 2.75, "F97": -0.86, "Al98": 2.48, "C107": -0.56}, "gap_eV": {"r²SCAN+rVV10": 4.16, "HSE06-D3(BJ)": 5.19}, "dipole_e_Å": -0.12, "other_bonds_since_the_reactants": "Hf74–C99 and F95–Al98 formed"}, {"state": "the path's end", "is": "a minimum", "energy_eV": -1.5, "lengths_Å": {"C107–Hf55": 2.23, "Al98–F97": 1.78, "Al98–C107": 4.46, "F97–Hf55": 2.1}, "bonded_neighbours_Å": {"Hf55": "O81 2.08, F70 2.10, F97 2.10, F96 2.13, F72 2.15, F94 2.23, C107 2.23", "F97": "Al98 1.78, Hf55 2.10", "Al98": "F97 1.78, F95 1.80, C103 1.94, C99 1.94", "C107": "H109 1.09, H108 1.10, H110 1.10, Hf55 2.23"}, "bader_charges_e": {"Hf55": 2.74, "F97": -0.85, "Al98": 2.47, "C107": -0.47}, "gap_eV": {"r²SCAN+rVV10": 3.46, "HSE06-D3(BJ)": 4.48}, "dipole_e_Å": -0.36, "other_bonds_since_the_reactants": "F95–Al98 formed, and Hf74–F95 parted"}, {"state": "the surface after the step", "is": "a minimum", "lengths_Å": {"C107–Hf55": 2.19}, "stiff_vibrations_per_cm": [1424, 1425, 2998, 3077, 3093], "bonded_neighbours_Å": {"Hf55": "O81 1.96, F72 2.06, F96 2.11, F70 2.14, F94 2.18, C107 2.19", "C107": "H108 1.09, H110 1.09, H109 1.10, Hf55 2.19"}, "bader_charges_e": {"Hf55": 2.65, "C107": -0.5}, "gap_eV": {"r²SCAN+rVV10": 4.3, "HSE06-D3(BJ)": 5.33}, "band_edges_from_the_vacuum_eV": {"r²SCAN+rVV10": {"highest_filled": -6.72, "lowest_empty": -2.42}, "HSE06-D3(BJ)": {"highest_filled": -7.34, "lowest_empty": -2.01}}, "dipole_e_Å": -0.19}, {"state": "the leaving gas", "is": "a molecule of AlC₂H₆F", "lengths_Å": {"Al98–F97": 1.66}, "bonded_neighbours_Å": {"F97": "Al98 1.66", "Al98": "F97 1.66, C99 1.94, C103 1.94"}, "bader_charges_e": {"F97": -0.89, "Al98": 2.41}, "homo_lumo_gap_eV": {"r²SCAN+rVV10": 6.15, "HSE06-D3(BJ)": 6.69}}]}, "structures": {"about": "Positions in Å of the reacting groups and the atoms that hold them, with the vacuum along +z. The minima and saddles are r²SCAN+rVV10's. The slab is periodic in its plane, so two bonded atoms may be printed a cell apart.", "the path's start": "Hf55 4.56 5.63 16.79; F70 6.75 5.64 16.92; F72 5.14 3.72 16.49; Hf74 4.69 1.60 15.97; O81 3.40 5.36 15.25; F94 3.20 7.20 17.08; F95 2.83 2.59 16.95; F96 5.49 7.21 15.77; F97 2.91 4.80 17.78; Al98 3.73 3.34 18.59; C99 5.08 1.79 18.47; H100 5.32 1.90 19.54; H101 4.76 0.74 18.43; H102 6.09 1.86 18.03; C103 2.50 2.92 20.05; H104 1.91 2.03 19.82; H105 3.02 2.71 20.99; H106 1.79 3.73 20.25; C107 5.15 4.88 19.13; H108 5.12 5.99 19.12; H109 4.76 4.71 20.14; H110 6.20 4.60 19.14", "the saddle": "Hf55 4.59 5.60 16.83; F70 6.77 5.57 16.88; F72 5.11 3.67 16.55; Hf74 4.70 1.57 15.95; O81 3.35 5.30 15.28; F94 3.19 7.15 17.08; F95 2.76 2.50 16.98; F96 5.51 7.20 15.82; F97 2.87 4.72 17.76; Al98 3.46 3.24 18.59; C99 4.97 1.89 18.63; H100 5.24 1.93 19.69; H101 4.67 0.83 18.51; H102 5.94 2.05 18.14; C103 2.23 2.98 20.07; H104 1.61 2.10 19.89; H105 2.74 2.80 21.02; H106 1.56 3.83 20.22; C107 5.06 5.18 19.08; H108 5.00 6.26 19.33; H109 4.47 4.76 19.92; H110 6.09 4.89 19.24", "the path's end": "Hf55 4.62 5.47 16.99; F70 6.68 5.22 16.70; F72 4.96 3.35 17.08; Hf74 4.76 1.55 15.92; O81 3.29 5.22 15.41; F94 3.07 7.07 17.10; F95 2.27 2.78 17.10; F96 5.47 7.04 15.80; F97 3.24 4.74 18.39; Al98 2.33 3.28 18.83; C99 3.49 2.00 19.72; H100 3.44 2.07 20.81; H101 3.21 0.97 19.46; H102 4.55 2.12 19.45; C103 0.53 3.78 19.34; H104 -0.15 2.92 19.35; H105 0.48 4.22 20.34; H106 0.11 4.52 18.64; C107 5.28 6.62 18.78; H108 5.94 7.47 18.53; H109 4.46 7.01 19.38; H110 5.87 5.94 19.41", "the deeper bound state": "Hf55 4.66 5.58 16.73; F70 6.80 5.61 16.92; F72 5.19 3.64 16.66; Hf74 4.56 1.66 15.96; F77 7.29 -0.27 17.08; O81 3.28 5.23 15.37; F94 3.19 7.16 17.01; F96 5.54 7.26 15.82; F97 5.40 1.28 17.87; Al98 7.01 0.85 18.48; C99 6.83 -0.20 20.10; H100 7.78 -0.65 20.40; H101 6.48 0.40 20.94; H102 6.11 -1.02 19.97; C103 8.26 2.30 18.13; H104 9.30 1.96 18.17; H105 8.10 2.78 17.15; H106 8.18 3.11 18.87; C107 4.13 5.34 18.84; H108 4.17 6.28 19.39; H109 3.10 4.96 18.93; H110 4.78 4.61 19.33"}, "notes_on_the_results": {"doubts": ["The path's start lies 0.94 eV above the adsorbed complex. No path up to it was converged, so a higher saddle may lie there.", "In the adsorbed complex, from which the barrier counts, the gas is bonded to Hf73 and O76 and not to the reacting site. In r²SCAN+rVV10 0.94 eV of that value is its move from there to the path's start."]}, "run_times": ["search for a molecule's low forms with the learned potential OrbMol-v2, 2 runs (10 to 13 atoms): 18 s each on 8 vCPUs (AMD EPYC).", "search for the step's paths with the learned potential PET-MAD and D3(BJ) (110 atoms): 10,907 s on 16 vCPUs (AMD EPYC).", "r²SCAN+rVV10 relaxation, with the learned potential PET-MAD choosing the steps, 17 runs (97 to 110 atoms): 52 to 201 s each on 16 vCPUs (AMD EPYC, AMD EPYC 9755, Intel Xeon).", "r²SCAN+rVV10 single point, with a search for lower electronic states, 20 runs (97 to 110 atoms): 106 to 393 s each on 16 vCPUs (AMD EPYC, AMD EPYC 9755, Intel Xeon).", "r²SCAN+rVV10 relaxation of a molecule in the DFT code, with the learned potential PET-MAD choosing the steps, 3 runs (10 to 13 atoms): 21 to 46 s each on 8 vCPUs (AMD EPYC).", "r²SCAN+rVV10 single point of a molecule in the DFT code, with a search for lower electronic states, 5 runs (10 to 13 atoms): 26 to 50 s each on 8 vCPUs (AMD EPYC).", "r²SCAN+rVV10 search for saddles and their ends in the DFT code, with the learned potential PET-MAD choosing the steps (110 atoms): 1,080 s on 16 vCPUs (AMD EPYC).", "rev-vdW-DF2 single point of a molecule in the DFT code, with a search for lower electronic states, 4 runs (10 to 13 atoms): 19 to 33 s each on 8 vCPUs (AMD EPYC).", "RPBE single point of a molecule in the DFT code, with a search for lower electronic states, 4 runs (10 to 13 atoms): 11 to 19 s each on 8 vCPUs (AMD EPYC).", "HSE06-D3(BJ) single point of a molecule in the DFT code, with a search for lower electronic states, 4 runs (10 to 13 atoms): 27 to 46 s each on 8 vCPUs (AMD EPYC).", "ωB97M-V single point of a molecule in the DFT code, with a search for lower electronic states, 2 runs (10 to 13 atoms): 64 to 118 s each on 8 vCPUs (AMD EPYC).", "rev-vdW-DF2 single point, with a search for lower electronic states, 5 runs (97 to 110 atoms): 85 to 178 s each on 16 vCPUs (AMD EPYC, AMD EPYC 9755).", "RPBE single point, with a search for lower electronic states, 5 runs (97 to 110 atoms): 62 to 106 s each on 16 vCPUs (AMD EPYC, AMD EPYC 9755).", "HSE06-D3(BJ) single point, with a search for lower electronic states, 5 runs (97 to 110 atoms): 20 to 27 s each on one H100.", "ωB97M-V single point, with a search for lower electronic states, 5 runs (97 to 110 atoms): 49 to 63 s each on one H100.", "rev-vdW-DF2 single points on 4 structures in the DFT code, with a search for lower electronic states (110 atoms): 305 s on 16 vCPUs (Intel Xeon).", "RPBE single points on 4 structures in the DFT code, with a search for lower electronic states (110 atoms): 246 s on 16 vCPUs (Intel Xeon).", "HSE06-D3(BJ) single points on 4 structures in the DFT code, with a search for lower electronic states (110 atoms): 71 s on one H200.", "ωB97M-V single points on 4 structures in the DFT code, with a search for lower electronic states (110 atoms): 171 s on one H200.", "r²SCAN+rVV10 force constants by finite differences in the DFT code, 6 runs (97 to 110 atoms): 600 to 2,642 s each on 16 vCPUs (AMD EPYC, AMD EPYC 9755).", "r²SCAN+rVV10 force constants by finite differences in the DFT code, 2 runs (10 to 13 atoms): 231 to 507 s each on 8 vCPUs (AMD EPYC).", "search for bound states with the learned potential PET-MAD and D3(BJ), 2 runs (110 atoms): 304 to 373 s each on 16 vCPUs (AMD EPYC, AMD EPYC 9755).", "search for low forms with the learned potential PET-MAD and D3(BJ), 2 runs (92 to 100 atoms): 1,803 to 3,118 s each on 16 vCPUs (AMD EPYC).", "search for low forms with the learned potential PET-MAD and D3(BJ), 2 runs (92 to 97 atoms): 1,340 to 1,864 s each on 32 vCPUs (AMD EPYC, Intel Xeon).", "r²SCAN+rVV10 relaxation of a molecule in the DFT code, with the learned potential OrbMol-v2 choosing the steps, 2 runs (10 to 13 atoms): 20 to 28 s each on 16 vCPUs (AMD EPYC).", "a run of the DFT code that needed more memory, 2 runs (10 to 13 atoms): 31 to 49 s each on 8 vCPUs (AMD EPYC).", "ωB97M-V single point of a molecule in the DFT code, with a search for lower electronic states, 2 runs (10 to 13 atoms): 19 s each on one H200."]}